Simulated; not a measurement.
{"title": "The residual resistivity of amorphous Ta54Si36C10", "composition, at.%": {"Ta": 54.3, "Si": 35.7, "C": 10.0}, "series": ["The residual resistivity of amorphous Ta–Si–C with Ta:Si about 3:2", "The residual resistivity of amorphous Ta–Si–C with about 10 at.% C"], "method": "The Kubo–Greenwood formula, summed by our own script on the levels and velocities of plane-wave PAW DFT in VASP 6.6.1, in r²SCAN, PBEsol and LDA, all on structures that PBEsol relaxed at 520 eV on 2×2×2 k-points. Each method has one self-consistent run on each cell, on 8 other inequivalent k-points, at 400 eV, with a Gaussian smearing of 0.1 eV and the PBE PAW datasets C, Si and Ta. The runs have no spin, and no moments were tried. A periodic cell conducts perfectly by itself, so each one's conductivity, as a mean over directions, was summed with an added scattering rate η of 0.1 to 0.5 eV (a Lorentzian's half width), and fitted to 1/(ρ + aη) + cη. The result is the cells' mean ρ, and the extrapolation is our own. The atoms are at rest, so it leaves out phonons, as well as grain boundaries, surfaces, spin–orbit coupling and localisation beyond the cell.", "structures found by": "Three glasses of 140 atoms in a cube were quenched on the learned potential PET-MAD-XS, which has no spin, with every mass set to 40 u. Each random packing was held at 4200 K for 4 ps, cooled to 1260 K at a fixed volume, in 20 ps, and then further at zero pressure. The learned potential PET-MAD relaxed its atoms, and PBEsol then relaxed those and its volume. That is a far faster quench than any real one, and a deposited film may be less dense, differently ordered, partly crystalline or of several phases.", "our tests": "We haven't tested the size of the glass's cell, or the speed of its quench.", "lab check": "This method missed its lab check on glasses. r²SCAN (or PBEsol, for one with moments) was off by a factor of 1.5 on average, where our limit for passing is 1.35, against the measured resistivities of 14 amorphous alloys of transition metals with Si, Al or N. It was too low for 12 of them, and sevenfold too low for the richest in Si. It also put two of Ti with Si in the wrong order, among three pairs that differ only in composition. All were of two elements, only one had N, and none had Cu, Ru, Rh, Ir, B, C, O or two transition metals.", "results": {"r²SCAN": {"the residual resistivity, in µΩ·cm": 181, "the same from each cell alone, µΩ·cm": [191, 181, 171], "the same from η of 0.2 to 0.6 eV, µΩ·cm": 181, "states at the Fermi level, per eV and atom": 0.43}, "PBEsol": {"the residual resistivity, in µΩ·cm": 177, "the same from each cell alone, µΩ·cm": [188, 176, 167], "the same from η of 0.2 to 0.6 eV, µΩ·cm": 176, "states at the Fermi level, per eV and atom": 0.46}, "LDA": {"the residual resistivity, in µΩ·cm": 176, "the same from each cell alone, µΩ·cm": [187, 175, 166], "the same from η of 0.2 to 0.6 eV, µΩ·cm": 175, "states at the Fermi level, per eV and atom": 0.47}}, "the methods' range, as % of their mean": 3, "each element's rough share of the states at the Fermi level within the atoms' spheres, in r²SCAN, %": {"Ta": 91, "Si": 7, "C": 2}, "the relaxed cells, in PBEsol": {"density, g/cm³": 12.1, "shortest and typical distance from an atom of the first element to the nearest of the second, Å": {"C–C": [2.51, 3.16], "C–Si": [1.89, 3.05], "C–Ta": [2.03, 2.12], "Si–Si": [2.29, 2.47], "Si–Ta": [2.4, 2.55], "Ta–Ta": [2.62, 2.85]}}, "the first cell": {"vectors, Å": [[12.844, 0.0, 0.0], [0.0, 12.844, 0.0], [0.0, 0.0, 12.844]], "atoms, Å": [["C", 6.38, 5.87, 0.44], ["C", 4.88, 2.78, 2.78], ["C", 12.59, 4.2, 11.72], ["C", 6.43, 0.34, 8.18], ["C", 5.12, 10.07, 0.59], ["C", 5.3, 1.55, 5.64], ["C", 4.46, 2.66, 8.3], ["C", 8.65, 11.29, 0.21], ["C", 1.5, 4.58, 1.36], ["C", 4.85, 12.48, 3.57], ["C", 9.21, 10.25, 9.2], ["C", 12.48, 1.89, 9.63], ["C", 5.83, 9.51, 4.38], ["C", 1.92, 8.54, 2.96], ["Si", 5.56, 7.44, 8.46], ["Si", 8.67, 2.13, 10.3], ["Si", 0.06, 11.1, 12.22], ["Si", 11.19, 5.72, 4.54], ["Si", 3.2, 4.5, 10.4], ["Si", 2.22, 12.65, 5.64], ["Si", 7.57, 1.05, 1.12], ["Si", 2.36, 11.47, 0.55], ["Si", 1.48, 9.25, 12.55], ["Si", 4.46, 2.79, 12.31], ["Si", 3.33, 7.59, 12.67], ["Si", 8.69, 8.22, 6.62], ["Si", 10.52, 6.55, 2.3], ["Si", 7.59, 3.82, 6.37], ["Si", 9.32, 8.63, 4.18], ["Si", 10.97, 8.89, 2.17], ["Si", 0.31, 11.99, 3.66], ["Si", 7.59, 7.45, 10.47], ["Si", 2.69, 1.08, 0.81], ["Si", 12.64, 9.83, 6.45], ["Si", 9.35, 1.53, 2.56], ["Si", 11.29, 1.79, 6.42], ["Si", 9.83, 7.22, 11.95], ["Si", 1.07, 7.69, 10.81], ["Si", 6.07, 5.76, 5.5], ["Si", 1.52, 1.54, 2.93], ["Si", 10.97, 1.68, 0.56], ["Si", 10.17, 5.04, 8.63], ["Si", 6.88, 12.71, 3.75], ["Si", 11.02, 11.84, 2.31], ["Si", 3.23, 12.09, 9.43], ["Si", 2.3, 6.16, 4.52], ["Si", 12.76, 5.51, 1.82], ["Si", 12.54, 11.41, 8.39], ["Si", 11.57, 8.65, 11.09], ["Si", 4.97, 6.94, 1.97], ["Si", 12.04, 6.28, 7.88], ["Si", 6.71, 5.65, 3.15], ["Si", 4.36, 12.83, 12.1], ["Si", 6.1, 5.51, 9.94], ["Si", 6.26, 11.43, 7.31], ["Si", 8.5, 8.53, 0.75], ["Si", 6.0, 9.46, 10.61], ["Si", 6.74, 3.87, 11.52], ["Si", 2.78, 3.95, 5.51], ["Si", 2.4, 8.38, 8.61], ["Si", 9.6, 0.11, 6.79], ["Si", 8.31, 3.86, 2.79], ["Si", 3.54, 8.97, 6.4], ["Si", 11.8, 3.53, 4.95], ["Ta", 8.58, 6.23, 4.77], ["Ta", 9.65, 12.45, 4.38], ["Ta", 7.4, 9.41, 8.45], ["Ta", 8.62, 10.63, 2.36], ["Ta", 8.36, 5.91, 1.05], ["Ta", 12.62, 8.68, 8.71], ["Ta", 9.3, 2.63, 4.9], ["Ta", 11.34, 10.14, 4.34], ["Ta", 12.33, 12.35, 6.03], ["Ta", 6.51, 2.37, 8.86], ["Ta", 11.03, 3.08, 10.77], ["Ta", 3.32, 9.38, 1.59], ["Ta", 0.27, 0.02, 1.21], ["Ta", 7.06, 8.26, 3.08], ["Ta", 2.49, 3.42, 7.97], ["Ta", 3.85, 10.17, 11.64], ["Ta", 10.23, 10.42, 7.33], ["Ta", 4.36, 0.59, 7.38], ["Ta", 1.36, 10.46, 10.17], ["Ta", 6.09, 8.12, 12.8], ["Ta", 1.1, 3.99, 3.45], ["Ta", 7.22, 0.89, 6.27], ["Ta", 4.38, 4.78, 3.65], ["Ta", 1.17, 0.78, 8.53], ["Ta", 8.85, 3.09, 0.08], ["Ta", 3.69, 6.2, 6.71], ["Ta", 10.79, 3.84, 2.46], ["Ta", 9.83, 7.89, 9.18], ["Ta", 12.33, 3.51, 8.15], ["Ta", 12.38, 7.57, 0.4], ["Ta", 2.4, 6.48, 1.98], ["Ta", 6.57, 11.47, 12.79], ["Ta", 0.41, 2.86, 0.6], ["Ta", 4.58, 11.17, 5.29], ["Ta", 5.61, 10.66, 2.57], ["Ta", 4.58, 5.4, 12.47], ["Ta", 4.48, 9.95, 8.59], ["Ta", 11.83, 1.41, 3.46], ["Ta", 3.21, 3.42, 1.57], ["Ta", 1.8, 10.06, 4.58], ["Ta", 10.99, 0.61, 8.85], ["Ta", 3.7, 1.71, 4.32], ["Ta", 1.88, 0.22, 11.44], ["Ta", 0.98, 2.12, 5.87], ["Ta", 12.11, 0.5, 11.37], ["Ta", 8.83, 5.16, 10.74], ["Ta", 4.01, 8.22, 4.05], ["Ta", 5.79, 12.09, 9.96], ["Ta", 10.57, 10.43, 0.16], ["Ta", 11.11, 7.77, 6.02], ["Ta", 8.43, 9.92, 11.2], ["Ta", 3.81, 1.75, 10.07], ["Ta", 9.31, 0.13, 11.8], ["Ta", 2.01, 10.77, 7.43], ["Ta", 11.02, 5.05, 0.04], ["Ta", 1.45, 5.46, 12.23], ["Ta", 0.58, 5.16, 6.09], ["Ta", 6.05, 8.31, 6.15], ["Ta", 9.32, 2.72, 7.9], ["Ta", 5.14, 0.86, 1.78], ["Ta", 0.45, 10.02, 1.96], ["Ta", 11.9, 6.0, 10.45], ["Ta", 1.14, 3.0, 10.57], ["Ta", 10.93, 10.89, 10.23], ["Ta", 7.71, 6.05, 7.88], ["Ta", 6.52, 2.51, 4.1], ["Ta", 5.07, 3.48, 6.5], ["Ta", 0.17, 7.5, 3.62], ["Ta", 3.89, 7.12, 10.29], ["Ta", 8.37, 12.41, 9.05], ["Ta", 2.86, 12.05, 2.94], ["Ta", 6.24, 3.7, 1.28], ["Ta", 6.53, 1.36, 11.67], ["Ta", 1.57, 5.93, 8.89], ["Ta", 7.67, 10.54, 5.29], ["Ta", 1.28, 7.77, 6.36]]}, "run_times": ["melting and quenching, on the learned potential PET-MAD-XS, 3 runs (140 atoms): 701 to 713 s each on 4 vCPUs (Intel Xeon).", "relaxations with the learned potential PET-MAD, and not DFT, 3 runs (140 atoms): 23 to 30 s each on 4 vCPUs (Intel Xeon).", "PBEsol relaxation, in VASP, 4 runs (140 atoms): 474 to 2,591 s each on 32 vCPUs (AMD EPYC).", "r²SCAN single point with optical matrix elements, in VASP, 3 runs (140 atoms): 566 to 1,208 s each on 32 vCPUs (AMD EPYC, Intel Xeon).", "PBEsol single point with optical matrix elements, in VASP, 3 runs (140 atoms): 501 to 627 s each on 32 vCPUs (AMD EPYC, Intel Xeon).", "LDA single point with optical matrix elements, in VASP, 3 runs (140 atoms): 401 to 748 s each on 32 vCPUs (AMD EPYC, Intel Xeon)."]}